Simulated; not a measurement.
{"formula": "C7H10Cl3NO4", "space_group": "P3_1", "property": "Bader charges", "method": {"name": "r²SCAN+rVV10, with Bader's analysis of the density", "program": "our DFT code", "known_error": "In our tests on over 100 crystals, our DFT code's and VASP's mean charges of an element differed by 0.01 e in the median, and by about 0.3 e at most, in perchlorates, where our DFT code's match a calculation with all the electrons."}, "notes": ["Sites are numbered by element in the order of the structure's list, and are given only where an element's atoms differ by 0.05 e or more.", "A Bader charge is not an oxidation state: in a salt it's usually smaller, and in an alloy it also counts how the atoms share the space.", "Our own script averages the atoms' charges, and gives any maximum of the density on a bond between two like atoms of a non-metal or metalloid to those atoms.", "The remaining notes are on the crystal's structure and ground state.", "In a crystal of molecules, the gap in r²SCAN+rVV10 was typically 35 to 45% narrower than by G₀W₀ in our tests."], "structure": {"cell": {"a": 9.617, "c": 9.944}, "sites": [["C", "3a", 0.0194, 0.2444, 0], ["C", "3a", 0.0454, 0.305, 0.514], ["C", "3a", 0.0579, 0.5083, 0.9503], ["C", "3a", 0.1359, 0.4237, 0.0222], ["C", "3a", 0.3655, 0.1387, 0.2169], ["C", "3a", 0.3783, 0.1447, 0.6696], ["C", "3a", 0.4332, 0.1953, 0.8131], ["H", "3a", 0.0379, 0.2052, 0.9022], ["H", "3a", 0.029, 0.169, 0.0767], ["H", "3a", 0.062, 0.6066, 1.0074], ["H", "3a", 0.1073, 0.5517, 0.8508], ["H", "3a", 0.1479, 0.4514, 0.1295], ["H", "3a", 0.206, 0.7448, 0.649], ["H", "3a", 0.3526, 0.2306, 0.9792], ["H", "3a", 0.3678, 0.2386, 0.6175], ["H", "3a", 0.4979, 0.1416, 0.4983], ["H", "3a", 0.6136, 0.1903, 0.6349], ["O", "3a", 0.3313, 0.2235, 0.8788], ["O", "3a", 0.3671, 0.2357, 0.1332], ["O", "3a", 0.4406, 0.1691, 0.3244], ["O", "3a", 0.553, 0.2014, 0.8599], ["N", "3a", 0.4981, 0.1165, 0.5987], ["Cl", "3a", 0.0852, 0.1779, 0.4105], ["Cl", "3a", 0.1002, 0.4867, 0.4254], ["Cl", "3a", 0.1632, 0.3495, 0.6622]], "relaxed_in": "r²SCAN+rVV10", "starting_structure": "a measured one from the Crystallography Open Database"}, "values": {"mean_charges_e": {"C": 0.65, "H": 0.21, "O": -1.25, "N": -1.09, "Cl": -0.18}, "charges_of_unlike_sites_e": {"C1": 0.01, "C2": 0.35, "C3": 0.26, "C4": 0.01, "C5": 1.89, "C6": 0.29, "C7": 1.71, "H1": 0.05, "H2": 0.06, "H3": 0.07, "H4": 0.06, "H5": 0.02, "H6": 0.04, "H7": 0.67, "H8": 0.11, "H9": 0.51, "H10": 0.52}, "mean_basin_volumes_Å3": {"C": 6.9, "H": 5.2, "O": 17.1, "N": 9.7, "Cl": 28.6}}, "ground_state": {"method": "r²SCAN+rVV10", "program": "our DFT code", "energy_above_hull_meV_per_atom": 226, "magnetic_order": "none"}, "run_times": {"this_property": ["Our DFT code, r²SCAN+rVV10 single point with Bader charges (75 atoms, 4×4×4 k-mesh): 40 s on 16 vCPUs (Intel Xeon)."]}}